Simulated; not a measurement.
{"formula": "CsYb3Se4", "space_group": "P6_3/mmc", "property": "electric field gradients and quadrupole couplings", "method": {"name": "r²SCAN+rVV10", "program": "dft", "known_error": "These runs use the DFT code's usual PAW data, as the ground state did."}, "notes": ["The gradients are for atoms at rest. Vzz is the tensor's principal value of largest size. A coupling is the size of eQVzz/h, for the isotope's tabulated quadrupole moment Q (Stone, IAEA, INDC(NDS)-0833, 2021). A site's number counts its element's sites in the structure's order.", "Spin–orbit coupling is left out, which can move the gradients at and beside Yb. In our tests it moved some heavy elements' by next to nothing, and Bi's in Bi₂Se₃ by over half.", "The gradients are those of the magnetic state, whose order, uneven filling of the orbitals or slight distortion can give a site a gradient or an asymmetry that the structure's symmetry forbids. Where it makes a site's atoms differ, the largest is given. An NQR line leaves out the hyperfine field of that order, which would split it.", "The remaining notes are on the crystal's structure and ground state.", "r²SCAN binds trivalent Yb too weakly, by about 0.6 eV for each Yb atom beyond its usual error, and divalent YbCl₂ by 0.4, in our tests against measurement. It also puts Yb's filled 4f levels too high, which narrows the gap of a compound of divalent Yb or closes it.", "r²SCAN+rVV10 can give a metal moments that are too large, or that the real one lacks, and can choose the wrong order."], "caution": "Some of these results are doubtful; see the notes after them.", "values": {"sites": {"Cs": {"Vzz_1e21_V_per_m2": -16.7, "asymmetry": 0.0, "Vzz_axis": "along c", "isotope": "133Cs", "quadrupole_coupling_size_MHz": 1.38, "highest_NQR_line_MHz": 0.296}, "Yb1": {"Vzz_1e21_V_per_m2": null}, "Yb2": {"Vzz_1e21_V_per_m2": null}, "Se1": {"Vzz_1e21_V_per_m2": 2.62, "asymmetry": 0.0}, "Se2": {"Vzz_1e21_V_per_m2": -1.65, "asymmetry": 0.0}}}, "structure": {"cell": {"a": 4.175, "c": 29.95}, "sites": [["Cs", "2c", "1/3", "2/3", 0.25], ["Yb", "2a", 0, 0, 0], ["Yb", "4f", "1/3", "2/3", 0.6148], ["Se", "4e", 0, 0, 0.1627], ["Se", "4f", "1/3", "2/3", 0.0546]], "relaxed_in": "r²SCAN+rVV10", "starting_structure": "a calculated one from the Materials Project"}, "ground_state": {"method": "r²SCAN+rVV10", "program": "dft", "energy_above_hull_meV_per_atom": 0, "magnetic_order": "ferromagnetic", "kind_of_order_is_decided_in_this_method": false}, "notes_on_the_results": {"notes": ["In 10²¹ V/m², Vzz comes out as −1.04 (asymmetry 0.00) at Yb1 and +2.84 (asymmetry 0.00) at Yb2. That isn't given as a value, since the f shell may be partly filled, and this calculation can't be relied on for which of its orbitals are filled.", "At Se1 and Se2, a coarser mesh of k-points may change the gradient by up to a quarter, or by 0.04 × 10²¹ V/m² where it is small.", "The remaining notes are on the crystal's structure and ground state.", "The magnetic order is undecided, since the lowest states are too close to rank with confidence.", "The magnetic order is in doubt, since the runs that ranked the orders may have filled the orbitals differently.", "With an open 4f shell on Yb, the crystal may really have a gap: in our tests r²SCAN left none in NaYbS₂, to which HSE06 gave 2.2 eV.", "We don't give the ground state's band gap and the band gap with spin–orbit coupling, which are in doubt."]}, "run_times": {"this_property": ["r²SCAN+rVV10 single point with electric field gradients, 3 runs (16 atoms, 675 k-points, spin-polarised): 75 s to 2.4 min each on 16 vCPUs (Intel Xeon), summing to 5.4 min.", "r²SCAN+rVV10 single point with electric field gradients on a coarser k-mesh as a check, 3 runs (16 atoms, 288 k-points, spin-polarised): 4.1 to 5.1 min each on 4 vCPUs (Intel Xeon), summing to 14 min.", "r²SCAN+rVV10 search for the lowest filling of the orbitals with electric field gradients on a coarser k-mesh as a check (16 atoms, 288 k-points, spin-polarised): 6.6 min on 4 vCPUs (Intel Xeon).", "Together these used 2.8 vCPU-hours."]}}